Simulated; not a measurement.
{"formula": "PtSnSe4", "space_group": "C2/m", "property": "lattice thermal conductivity", "of": {"temperature_K": 600}, "method": {"name": "the phonons' Boltzmann equation with three-phonon, four-phonon and isotope scattering, and wave-like tunnelling between branches, on forces from r²SCAN+rVV10", "program": "The DFT code, phono3py 4.13 and FourPhonon 1.3, with our own scripts for the force constants", "known_error": "In our test of r²SCAN+rVV10 near 300 K on 14 crystals of layers or chains, and none of molecules, it was typically a factor of 1.4 from the measured value, and mostly too high."}, "notes": ["The crystal is taken as perfectly ordered, and any mixing of its elements on one kind of site, as in a solid solution, would usually lower the conductivity, and greatly if their masses differ widely.", "The conductivity is a mean over directions, for the perfect lattice as it is at 0 K, whether or not that survives to this temperature.", "The force constants were fitted to the forces in 244 randomly displaced supercells, with Born charges found by perturbation theory with r²SCAN.", "Across weak bonds the value is the least sure: in three layered crystals, other random supercells moved it by 11 to 24%, and the ratio of the best direction to the worst by up to 37%.", "The strongest bonds set the cubic forces' share, which says little of a loosely held atom.", "The carriers' medians are weighted by the heat that each mode carries, and that of the free path needn't be the product of the other two. These medians follow whichever modes still carry the heat, so more scattering can raise them.", "The carriers' speed along a direction is only its part that way, and the figures that name no direction are of the mean.", "Branches are counted from the lowest at each wavevector.", "The phonons' mesh has 2,090 wavevectors, and a listed mode's share of the heat is that of all its equivalent wavevectors together. The modes nearest Γ also stand for the longer waves that the mesh misses, so their shares, and those of the lowest frequencies, depend on the mesh.", "Tunnelling between branches is in the conductivity, and is left out of the shares of the heat and of the medians.", "The grains' walls are taken to scatter every phonon. The values by axis within one grain include tunnelling.", "An element's sites are numbered in the order in which the structure lists them.", "Wavevectors q are in the reciprocal axes of the conventional cell.", "The values leave out spin–orbit coupling."], "caution": "The crystal's structure or ground state is in some doubt; see the notes after the results.", "values": {"conductivity_W_per_m_K": 7.7, "conductivity_by_axis_W_per_m_K": {"a": 1.3, "b": 12, "c": 10}, "principal_conductivities_W_per_m_K": [0.94, 10, 12], "isotopically_pure_conductivity_W_per_m_K": 7.8, "conductivity_in_100_nm_grains_W_per_m_K": 4.9, "conductivity_by_axis_within_one_100_nm_grain_W_per_m_K": {"a": 0.72, "b": 7.8, "c": 6.5}, "frequency_below_which_heat_is_carried_in_100_nm_grains_cm-1": {"50%": 63, "90%": 115}, "percent_of_heat_by_the_lowest_three_branches_in_100_nm_grains": 67, "lattice_thermal_diffusivity_mm2_per_s": 4.5, "isochoric_heat_capacity_MJ_per_m3_K": 1.72, "heat_carriers": {"median_free_path_nm": 41, "median_speed_km_per_s": 2.4, "median_lifetime_ps": 15, "percent_of_heat_capacity_that_carries_half_the_heat": 2.6}, "heat_carriers_along_the_best_direction": {"median_speed_km_per_s": 2.1, "median_lifetime_ps": 14, "percent_of_heat_capacity_that_carries_half_the_heat": 1.9}, "heat_carriers_along_the_worst_direction": {"median_speed_km_per_s": 1.1, "median_lifetime_ps": 44, "percent_of_heat_capacity_that_carries_half_the_heat": 0.18}, "frequency_below_which_heat_is_carried_cm-1": {"50%": 53, "90%": 106}, "percent_of_heat_by_frequency_cm-1": {"0 to 20": 8, "20 to 40": 25, "40 to 60": 24, "60 to 80": 19, "80 to 100": 10, "100 to 120": 8, "120 to 140": 3, "over 140": 2}, "percent_of_heat_by_branch": {"1": 11, "2": 26, "3": 38, "4": 11, "5": 8, "6": 3, "7 to 18": 3}, "modes_that_carry_the_most_heat": [{"branch": 3, "at": "q = (0, 1/19, 0)", "equivalent_wavevectors": 2, "frequency_cm-1": 20, "speed_km_per_s": 4.3, "lifetime_ps": 160, "percent_of_heat": 2.0}, {"branch": 3, "at": "q = (1/5, 1/19, 0)", "equivalent_wavevectors": 4, "frequency_cm-1": 23, "speed_km_per_s": 3.8, "lifetime_ps": 96, "percent_of_heat": 1.8}, {"branch": 3, "at": "q = (0, 0, 1/11)", "equivalent_wavevectors": 2, "frequency_cm-1": 20, "speed_km_per_s": 4.3, "lifetime_ps": 140, "percent_of_heat": 1.6}, {"branch": 2, "at": "q = (0, 1/19, 1/11)", "equivalent_wavevectors": 4, "frequency_cm-1": 17, "speed_km_per_s": 2.6, "lifetime_ps": 140, "percent_of_heat": 1.1}, {"branch": 3, "at": "q = (1/5, 0, −1/11)", "equivalent_wavevectors": 2, "frequency_cm-1": 21, "speed_km_per_s": 3.9, "lifetime_ps": 96, "percent_of_heat": 1.1}, {"branch": 3, "at": "q = (0, 1/19, 1/11)", "equivalent_wavevectors": 4, "frequency_cm-1": 28, "speed_km_per_s": 4.2, "lifetime_ps": 46, "percent_of_heat": 1.0}, {"branch": 3, "at": "q = (1/5, 1/19, 1/11)", "equivalent_wavevectors": 4, "frequency_cm-1": 31, "speed_km_per_s": 3.9, "lifetime_ps": 57, "percent_of_heat": 0.9}, {"branch": 3, "at": "q = (1/5, 1/19, −1/11)", "equivalent_wavevectors": 4, "frequency_cm-1": 29, "speed_km_per_s": 4.0, "lifetime_ps": 45, "percent_of_heat": 0.9}], "heat_capacity_weighted_anharmonic_linewidth_percent_of_frequency": 1.4, "cubic_forces_at_classical_thermal_displacements_percent_of_harmonic": 22, "four_phonon_percent_of_heat_carrying_phonons_scattering": 9, "tunnelling_percent_of_conductivity": 1}, "structure": {"cell": {"a": 11.817, "b": 3.775, "c": 6.51, "beta": 100.85}, "sites": [["Pt", "2a", 0, 0, 0], ["Sn", "2d", 0, 0.5, 0.5], ["Se", "4i", 0.129, 0, 0.3553], ["Se", "4i", 0.3808, 0, 0.1054]], "relaxed_in": "r²SCAN+rVV10", "starting_structure": "a calculated one from the Open Quantum Materials Database"}, "ground_state": {"method": "r²SCAN+rVV10", "program": "dft", "energy_above_hull_meV_per_atom": 7, "magnetic_order": "none"}, "notes_on_the_results": {"notes": ["The direction of the lowest principal value lies along the normal to b and c.", "The conductivity would be 11% higher without four-phonon scattering, and 7% lower in the relaxation-time approximation.", "Our own correction for the longest sound waves, which phono3py's mesh samples poorly, gives 6% of the conductivity.", "By the fitted force constants, the lowest optical mode at Γ is 85 cm⁻¹, moving the atoms mostly along b, with 42% of its kinetic energy on Sn, 38% on Se (22% on Se2 and 16% on Se1) and 20% on Pt; and the lowest mode of the waves that double the cell, at the zone-boundary point q = (1, 0, 0), is 23 cm⁻¹, moving the atoms mostly along b, with 49% of its kinetic energy on Se (27% on Se1 and 22% on Se2), 30% on Pt and 21% on Sn. Under 40 cm⁻¹ the fit can be off by tens of cm⁻¹, and can hide a weak instability. A mode can be low because its atoms are heavy, so these shares needn't show which atom is held most loosely.", "A separate calculation of its harmonic spectrum, by frozen waves, found no imaginary mode at its own wavevectors.", "The remaining notes are on the crystal's structure and ground state.", "The crystal's relaxation began in space group P-1 with 6 atoms in the primitive cell, and ended within 0.03 Å of the higher symmetry of space group C2/m.", "The crystal lies 7 meV per atom above another structure of this formula, one from our own calculations in space group P-1.", "At its size, the gap in r²SCAN+rVV10 is typically 20 to 40% too narrow, by our tests, and can be under half the real one."]}, "run_times": {"this_property": ["Drawing of randomly displaced supercells: 1 s on 4 vCPUs (Intel Xeon).", "r²SCAN+rVV10 single point, 112 runs: from 5 s (30 atoms, 9 k-points) to 23 s (30 atoms, 32 k-points) on 16 vCPUs, summing to 21 min.", "r²SCAN+rVV10 single point, 136 runs: from 14 s (18 atoms, 12 k-points) to 35 s (30 atoms, 2×2×2 k-mesh) on 4 vCPUs (AMD EPYC), summing to 50 min.", "r²SCAN DFPT permittivity and Born charges with their ground state (6 atoms, 160 k-points, 360-point k-mesh for the density and further k-points of its own for the field's response): 50 s on 16 vCPUs (AMD EPYC).", "phono3py and FourPhonon, phonon Boltzmann transport with three-phonon scattering and randomly sampled four-phonon processes, after a fit of force constants to given forces (6 atoms, 2,090 three-phonon q-points): 4.8 min on 16 vCPUs (AMD EPYC).", "Together these used 11 vCPU-hours."]}}